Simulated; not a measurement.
{"material": "A free film of polar orthorhombic (Pca2₁) HfO2 with (011) faces, 8 layers of cations thick, at its crystal's own lattice, with 1 × (NH3 taken up) on each face of the cell", "series": ["A free film of polar orthorhombic (Pca2₁) HfO2 with (011) faces, 8 layers of cations thick, at its crystal's own lattice, with both faces ended alike. What changes is the ending.", "A free film of HfO2 with faces that come from the fluorite cube's {110}, 8 layers of cations thick, at its crystal's own lattice, with 1 × (NH3 taken up) on each face of the cell. What changes is the phase and its face.", "A free film of a compound in the phase polar orthorhombic (Pca2₁) with (011) faces, 8 layers of cations thick, at its crystal's own lattice, with 1 × (NH3 taken up) on each face of the cell. What changes is the compound.", "A free film of polar orthorhombic (Pca2₁) HfO2 with (011) faces, 8 layers of cations thick, at its crystal's own lattice, with n × (NH3 taken up) on each face of the cell. What changes is the number n."], "method": "Plane-wave PAW DFT in VASP 6.6.1, with static nuclei and a 600 eV cutoff, on a neutral periodic film of Hf16O32H6N2 with 14 Å of vacuum and a dipole correction. It was cut from the crystal's r²SCAN+rVV10 structure (indexed on a cell of 5.225, 5.015 and 5.038 Å at 90.0°, 90.0° and 90.0°), with a face of 5.225 × 7.108 Å at 90.0°. Energies are on a 2×1 k-mesh that is shifted off Γ. Levels are on a 2×2 one with Γ, which can miss a band's edge, and so are HSE06's energies, as differences from r²SCAN+rVV10's. One-shot HSE06 is HSE06's energy and levels on r²SCAN+rVV10's orbitals, without self-consistency. There is no vibrational energy, substrate or electrode. The learned potential PET-MAD, with an electrostatic term of ours, relaxed 1027 arrangements of a face on 1 cut of the crystal, with the inside held, and then 48 whole films. It also relaxed 1 start made from the forms that like films take at another thickness or strain, in a smaller cell or in a like compound. With steps from PET-MAD, r²SCAN+rVV10 relaxed 7 structures, and this is the lowest that keeps the phase. The others ended +0.03, +0.12, +0.14, -0.54, -0.89 and -1.25 eV from it. No larger cell was searched, and no other phase unless this film or a like one fell into it. Every atom was free, with no symmetry. The other functionals' values are single points on that structure and on its crystal's. By our own marks, a film keeps its phase if at most a twentieth of its middle layers' bonds break, as few are new, and as vectors they lie within 0.35 Å of the crystal's on average. A bond that moves by over 1.2 Å counts as broken.", "known_errors": ["r²SCAN+rVV10's adsorption energies of water, with no vibrations, against 10 heats measured on oxides' powders: 39% off on average (our mark is 25%), and 10 are too large in size; the changes between them are 59% off (mark 50%), and 26 of 33 go the right way. This missed our marks.", "r²SCAN+rVV10's adsorption energies of water and ammonia, with no vibrations, against 6 from thermal desorption off single faces of TiO2 and MgO: 24% off on average (our mark is 25%), and 5 are too large in size; the changes between them are 40% off (mark 50%), and 6 of 6 go the right way. This met our marks.", "r²SCAN+rVV10's surface energies with water, against 7 measured on powders: 62% off on average (our mark is 25%), and 0 are too large in size; the changes between them are 92% off (mark 50%), and 13 of 17 go the right way. This missed our marks.", "The crystals' ionisation energies in HSE06, one-shot or self-consistent, against 9 from photoemission on oxides and GaN: 7% off on average (our mark is 10%), and 3 are too large in size; the changes between them are 71% off (mark 50%), and 24 of 27 go the right way. This missed our marks.", "A search with twice the effort, from another seed, found a lower form, by over 0.02 J/m², in 3 of 34 films with an ending or moved ions that keep their phase. The largest gain was 0.09 J/m², or 8% of their mean surface energy.", "The records give the forms so found, but a film with no such start may have missed as much.", "With hydrogen on the faces, the levels depend on which of several nearly tied arrangements is lowest. In 33 of our first 94 watered films with several forms, those within 0.1 eV of each other differed by over 0.5 eV in the vacuum's step, and by up to 1.9 eV, or 30% of an ionisation energy.", "In PBEsol, Quantum ESPRESSO's energies for each area differ from VASP's by 1.1% on average, in 82 of our bare films.", "On average over the 348 of our bare HfO2 films that had both, one-shot HSE06 differs from self-consistent HSE06 by 0.3% in the energy for each area, +0.05 eV (+0.6%) in the ionisation energy and +0.13 eV (+2.5%) in the gap.", "Another code, our DFT code, with its own PAW files, puts the polar, antipolar and tetragonal crystals' r²SCAN+rVV10 energies over the monoclinic's within 2.1 meV per cation of VASP's, and within 3.5%."], "doubts": ["Some of these results are doubtful; see the notes after them."], "thickness_at_the_crystal's_density_nm": 1.42, "r²SCAN+rVV10_phase": "Of the 81 bonds that its middle has as cut, it has broken 0, and it has made 1 new. As vectors they lie 0.17 Å from the crystal's. The coordination there is 6.5. So it keeps its phase. It is only metastable, as another film that was found lies 1.25 eV a cell (78 meV per cation) lower in r²SCAN+rVV10, at the same lattice. Of the 81 bonds that that one's middle has as cut, it has broken 10, and it has made 9 new. As vectors they lie 0.66 Å from the crystal's. The coordination there is 6.4. So it has left its phase, as it was cut. Of the compound's crystals that we calculated, each turned and strained to fit, the nearest to its middle is tetragonal (P4₂/nmc), with the atoms a root-mean-square 0.23 Å off, and the next is cubic P-43m (the rhombohedral R3m phase before any strain), at 0.31 Å. That is no close fit.", "energies": {"about": "The film's energy over that of its crystal and the gases, for the area of its two faces, so it's their mean. The cell takes up 2 NH3, as free molecules at 0 K.", "excess_energy_J_per_m2": {"r²SCAN+rVV10": 1.505, "r²SCAN": 1.305, "PBEsol": 1.198, "LDA": 1.276, "one-shot HSE06": 1.193, "spread_as_percent_of_the_main_value": 21}, "the_compound's_usual_phase": "monoclinic (P2₁/c)", "the_film's_energy_over_that_phase's_crystal_and_the_gases_meV_per_cation": {"r²SCAN+rVV10": 480.9, "r²SCAN": 439.9, "PBEsol": 407.1, "LDA": 418.2, "one-shot HSE06": 417.6}, "its_own_crystal's_part_of_that_meV_per_cation": {"r²SCAN+rVV10": 44.8, "r²SCAN": 61.7, "PBEsol": 60.0, "LDA": 48.6, "one-shot HSE06": 71.9}, "coverage": "2.69 × (NH3 taken up) per nm²", "energy_of_the_change_from_the_bare_film_eV": {"for": "each (NH3 taken up)", "r²SCAN+rVV10": -1.509, "r²SCAN": -1.351, "PBEsol": -1.287, "LDA": -1.632, "one-shot HSE06": -1.246, "methods_agree_on_the_sign": "yes"}}, "r²SCAN+rVV10_stress": {"about": "The film's stress beyond its crystal's, as the mean of its two faces. It's positive where a face would shrink, and x is along the cell's first axis.", "excess_stress_N_per_m": {"xx": -1.43, "yy": 0.45, "xy": -0.1}}, "r²SCAN+rVV10_polarisation": {"the_crystal's_bound_charge_by_formal_charges": "0.91 e on each face of the cell (39 μC/cm²), positive on the bottom", "cations'_mean_shift_against_the_anions_along_x_y_and_the_normal_A": {"in_the_crystal": [0.0, 0.204, -0.203], "in_the_film's_middle": [-0.003, 0.199, -0.065]}, "about_that_shift": "The film's is the crystal's, plus the mean change in each middle cation's offset from the centre of the 8 anions that are its nearest in the unstrained crystal.", "that_shift_in_the_middle_along_the_crystal's_as_percent_of_it": 65}, "levels_eV": {"the_top's_vacuum_over_the_bottom's": {"r²SCAN+rVV10": 2.41, "r²SCAN": 2.41, "PBEsol": 2.21, "LDA": 2.2}, "about_the_edges": "Against the vacuum beside each face. The film's own edges are its last filled and first empty levels, wherever in the film they lie. The crystal's edges are those of the bulk, placed by the mean potential at the middle layers' cations, so they leave out surface states and confinement.", "the_film's_own_edges": {"r²SCAN+rVV10": {"top": {"ionisation_energy": 5.73, "electron_affinity": 3.92}, "bottom": {"ionisation_energy": 3.33, "electron_affinity": 1.51}, "gap": 1.81}, "one-shot HSE06": {"top": {"ionisation_energy": 6.39, "electron_affinity": 3.54}, "bottom": {"ionisation_energy": 3.99, "electron_affinity": 1.13}, "gap": 2.85}}, "the_crystal's_edges": {"r²SCAN+rVV10": {"top": {"ionisation_energy": 7.87, "electron_affinity": 2.86}, "bottom": {"ionisation_energy": 5.46, "electron_affinity": 0.45}, "gap": 5.01}, "one-shot HSE06": {"top": {"ionisation_energy": 8.62, "electron_affinity": 2.35}, "bottom": {"ionisation_energy": 6.21, "electron_affinity": -0.06}, "gap": 6.27}}, "change_in_the_crystal's_ionisation_energy_from_the_bare_film_as_the_faces'_mean": {"r²SCAN+rVV10": 0.31, "one-shot HSE06": 0.31, "methods_agree_on_the_sign": "yes"}}, "r²SCAN+rVV10_structure": {"about": "Coordinations are Hoppe's effective ones, with their weighted bond lengths. An anion's charge is Bader's, with its hydrogens'. A face's anions are those down to 1.2 Å under its outer layer of cations.", "space_group_within_0.05_A": "P1", "its_cut_leaves_two_like_faces": false, "the_crystal": {"coordination": 6.8, "bond_A": 2.131, "bader_charge_e": 2.66, "anions": ["4 O on 3 cations at 2.10 Å, -1.32 e", "4 O on 4 cations at 2.17 Å, -1.34 e"]}, "layers_of_cations_from_the_top": {"coordination": [5.8, 6.4, 6.6, 6.4, 6.5, 6.4, 6.9, 5.8], "bond_A": [2.099, 2.122, 2.119, 2.113, 2.118, 2.11, 2.138, 2.091], "bader_charge_e": [2.62, 2.65, 2.66, 2.66, 2.66, 2.65, 2.66, 2.59]}, "spacings_between_them_A": [1.579, 1.904, 1.699, 1.868, 1.719, 1.971, 1.439], "their_changes_from_the_crystal's_percent": [-11.1, 7.2, -4.4, 5.1, -3.3, 10.9, -19.0], "each_face's_anions_and_any_foreign_ones_inside": {"top": ["1 NH2 on 1 cation at 2.03 Å, -0.58 e", "1 O on 2 cations at 2.01 Å, -1.26 e", "3 O on 3 cations at 2.09 Å, -1.30 e", "1 OH on 2 cations at 2.19 Å, -0.70 e"], "bottom": ["1 NH2 on 1 cation at 2.08 Å, -0.61 e", "3 O on 3 cations at 2.11 Å, -1.31 e", "1 OH on 2 cations at 2.18 Å, -0.72 e"]}, "cell_A": [[5.225, 0.0, 0.0], [0.0, 7.108, 0.0], [0.0, 0.0, 31.5]], "fractional_positions": {"H": "0.5712 0.1202 0.7780; 0.7217 0.3230 0.7727; 0.1681 0.9346 0.7164; 0.7058 0.7146 0.2792; 0.9775 0.8037 0.2236; 0.7915 0.9895 0.2220", "N": "0.6035 0.2299 0.7583; 0.9013 0.9087 0.2413", "O": "0.3541 0.9536 0.7133; 0.2789 0.5025 0.6978; 0.8526 0.8834 0.6949; 0.7492 0.4641 0.6891; 0.1406 0.2138 0.6562; 0.6326 0.1462 0.6411; 0.2408 0.7538 0.6398; 0.7367 0.7060 0.6285; 0.3516 0.4685 0.5956; 0.8657 0.3928 0.5860; 0.2673 0.0049 0.5824; 0.7691 0.9652 0.5757; 0.1438 0.7206 0.5391; 0.6431 0.6531 0.5272; 0.2313 0.2531 0.5247; 0.7285 0.2157 0.5199; 0.3657 0.9675 0.4838; 0.8725 0.9060 0.4695; 0.2925 0.5044 0.4684; 0.7849 0.4665 0.4645; 0.1457 0.2212 0.4276; 0.6362 0.1489 0.4118; 0.2367 0.7552 0.4106; 0.7313 0.7172 0.4054; 0.8530 0.4037 0.3642; 0.3309 0.4718 0.3610; 0.2726 0.0119 0.3556; 0.7710 0.9649 0.3457; 0.1948 0.7346 0.3052; 0.6963 0.6286 0.3035; 0.2800 0.2463 0.2949; 0.7948 0.2424 0.2942", "Hf": "0.4745 0.2508 0.6976; 0.5399 0.7184 0.6859; 0.0325 0.4895 0.6453; 0.9607 0.9766 0.6379; 0.4646 0.7462 0.5817; 0.5306 0.2277 0.5806; 0.9722 0.4749 0.5275; 0.0301 0.9980 0.5270; 0.4791 0.2409 0.4691; 0.5423 0.7311 0.4667; 0.0371 0.5005 0.4175; 0.9697 0.9851 0.4092; 0.4739 0.7544 0.3551; 0.5498 0.2285 0.3465; 0.0432 0.4664 0.3117; 0.0396 0.0147 0.2985"}}, "notes_on_the_results": {"doubts": ["By formal charges, the crystal's polarisation and any moved ions leave over 11 μC/cm² on each face. So its energy and stress include those of the field and the changed polarisation throughout it, and aren't its faces' own.", "Any faces with which it leaves its phase are passed over, so its faces needn't be those that it has at other thicknesses.", "The bare film that its change counts from is only metastable, 0.36 J/m² over one that has left the phase, in r²SCAN+rVV10.", "No barrier towards the lower film was calculated, so this one may only rest on a shoulder on the way there."]}, "run_times": ["a crystal's r²SCAN+rVV10 relaxation in VASP, with steps from PET-MAD, 6 runs (12 atoms): 264 to 519 s each on 8 vCPUs (AMD EPYC).", "a search of the faces with the learned potential PET-MAD, 5 runs (48 to 56 atoms): 299 to 517 s each on 16 vCPUs (AMD EPYC, Intel Xeon).", "a film's r²SCAN+rVV10 relaxation in VASP, with steps from PET-MAD, 14 runs (48 to 56 atoms): 512 to 2,194 s each on 16 vCPUs (AMD EPYC, Intel Xeon).", "relaxations with the learned potential PET-MAD, 3 runs (48 to 56 atoms): 40 to 75 s each on 8 vCPUs (AMD EPYC, Intel Xeon).", "a film's single points in VASP, in r²SCAN+rVV10, r²SCAN, PBEsol and the LDA, with Bader's charges by critic2, 2 runs (48 to 56 atoms): 600 to 859 s each on 16 vCPUs (AMD EPYC, Intel Xeon).", "a film's one-shot HSE06 single point in VASP, after one in r²SCAN+rVV10, 2 runs (48 to 56 atoms): 608 to 711 s each on 16 vCPUs (Intel Xeon).", "a crystal's single points in VASP, in r²SCAN+rVV10, r²SCAN, PBEsol and the LDA, with Bader's charges by critic2, 2 runs (12 atoms): 138 to 257 s each on 8 vCPUs (AMD EPYC, Intel Xeon).", "a crystal's one-shot HSE06 single point in VASP, after one in r²SCAN+rVV10, 3 runs (12 atoms): 124 to 135 s each on 8 vCPUs (AMD EPYC, Intel Xeon).", "a crystal's r²SCAN+rVV10 relaxation in VASP, with steps from PET-MAD, 3 runs (12 to 24 atoms): 415 to 482 s each on 16 vCPUs (AMD EPYC).", "a crystal's single points in VASP, in r²SCAN+rVV10, r²SCAN, PBEsol and the LDA, with Bader's charges by critic2 (12 atoms): 176 s on 16 vCPUs (AMD EPYC).", "a film's HSE06 single point in VASP, after one in r²SCAN+rVV10 (48 atoms): 4,595 s on 32 vCPUs (AMD EPYC).", "a crystal's HSE06 single point in VASP, after one in r²SCAN+rVV10 (12 atoms): 711 s on 32 vCPUs (AMD EPYC).", "a molecule's r²SCAN+rVV10 relaxation in VASP, and its single points in the other functionals (4 atoms): 344 s on 16 vCPUs (Intel Xeon)."]}